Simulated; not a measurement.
{"formula": "Ca4Ti3O10", "space_group": "Pbca", "property": "electric field gradients and quadrupole couplings", "method": {"name": "r²SCAN", "program": "dft", "known_error": "In our tests on 74 crystals, 83 quadrupole couplings of various elements lay typically 10% from the measured ones, and within 25% four times in five, though small ones can be far off."}, "notes": ["The gradients are for atoms at rest. Vzz is the tensor's principal value of largest size. A coupling is the size of eQVzz/h, for the isotope's tabulated quadrupole moment Q (Stone, IAEA, INDC(NDS)-0833, 2021). A site's number counts its element's sites in the structure's order.", "The remaining notes are on the crystal's structure and ground state.", "The gap in r²SCAN is typically 20 to 30% too narrow, by our tests."], "caution": "Some of these results are doubtful; see the notes after them.", "structure": {"cell": {"a": 5.392, "b": 5.453, "c": 27.007}, "sites": [["Ca", "8c", 0.0056, 0.0391, 0.4304], ["Ca", "8c", 0.0073, 0.5408, 0.7949], ["Ti", "4a", 0, 0, 0], ["Ti", "8c", 0.0005, 0.0082, 0.8578], ["O", "8c", 0.0644, 0.5193, 0.2877], ["O", "8c", 0.0736, 0.5175, 0.5704], ["O", "8c", 0.2104, 0.7125, 0.1512], ["O", "8c", 0.2107, 0.7081, 0.8692], ["O", "8c", 0.2093, 0.7095, 0.9891]], "relaxed_in": "r²SCAN", "starting_structure": "a calculated one from the Materials Project"}, "values": {"sites": {"Ca1": {"Vzz_1e21_V_per_m2": -2.18, "asymmetry": 0.46, "isotope": "43Ca", "quadrupole_coupling_size_MHz": 2.15, "highest_NQR_line_MHz": 0.451}, "Ca2": {"Vzz_1e21_V_per_m2": -2.78, "asymmetry": 0.96, "isotope": "43Ca", "quadrupole_coupling_size_MHz": 2.75, "highest_NQR_line_MHz": 0.531}, "Ti1": {"Vzz_1e21_V_per_m2": -1.27, "asymmetry": 0.43, "Vzz_axis": "towards a neighbouring O", "isotope": "49Ti", "quadrupole_coupling_size_MHz": 7.58, "highest_NQR_line_MHz": 1.59}, "Ti2": {"Vzz_1e21_V_per_m2": -1.42, "asymmetry": 0.58, "Vzz_axis": "towards a neighbouring O", "isotope": "49Ti", "quadrupole_coupling_size_MHz": 8.5, "highest_NQR_line_MHz": 1.76}, "O1": {"Vzz_1e21_V_per_m2": 0.5, "asymmetry": 0.77, "isotope": "17O", "quadrupole_coupling_size_MHz": 0.31, "highest_NQR_line_MHz": 0.085}, "O2": {"Vzz_1e21_V_per_m2": 1.48, "asymmetry": 0.56, "isotope": "17O", "quadrupole_coupling_size_MHz": 0.915, "highest_NQR_line_MHz": 0.26}, "O3": {"Vzz_1e21_V_per_m2": -1.83, "asymmetry": 0.77, "isotope": "17O", "quadrupole_coupling_size_MHz": 1.14, "highest_NQR_line_MHz": 0.312}, "O4": {"Vzz_1e21_V_per_m2": 1.57, "asymmetry": 0.68, "isotope": "17O", "quadrupole_coupling_size_MHz": 0.974, "highest_NQR_line_MHz": 0.271}, "O5": {"Vzz_1e21_V_per_m2": -1.72, "asymmetry": 0.96, "isotope": "17O", "quadrupole_coupling_size_MHz": 1.06, "highest_NQR_line_MHz": 0.283}}}, "ground_state": {"method": "r²SCAN", "program": "dft", "energy_above_hull_meV_per_atom": 7, "magnetic_order": "none"}, "notes_on_the_results": {"notes": ["Where the asymmetry is near 1, Vzz's sign and axis say little."]}, "run_times": {"this_property": ["r²SCAN single point with electric field gradients (68 atoms, 50 k-points): 40 s on 16 vCPUs (AMD EPYC)."]}}